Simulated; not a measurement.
{"formula": "TmRu2Si2", "space_group": "I4/mmm", "property": "Mössbauer parameters", "of": {"nucleus": "99Ru"}, "method": {"name": "r²SCAN", "program": "our DFT code", "known_error": "In our tests its isomer shifts missed 11 measured ones by 0.06 mm/s on average, of a range of 1.9."}, "notes": ["The parameters are for atoms at rest. Velocities are for the γ ray of 89.4 keV. The coupling is eQVzz, for the excited level's tabulated quadrupole moment Q of +231 mb (Stone, IAEA, INDC(NDS)-0833, 2021).", "The isomer shift is against Ru metal, from the density at the nucleus by a straight line that is fitted to the measured shifts of 11 sites. Four of those are complex ions, which we calculated in salts of our own choice. We haven't compared this nucleus's calculated couplings with measured ones. Any hyperfine field from the 4f moments of Tm is left out.", "The remaining notes are on the crystal's structure and ground state.", "Tm is calculated as trivalent, with its 4f electrons held in the core, so their moment and levels are left out. Its PAW file is pslibrary's, regenerated with an added f projector that was set by agreement with VASP."], "structure": {"cell": {"a": 4.147, "c": 9.425}, "sites": [["Tm", "2a", 0, 0, 0], ["Ru", "4d", 0, 0.5, 0.25], ["Si", "4e", 0, 0, 0.3687]], "relaxed_in": "r²SCAN", "starting_structure": "a calculated one from the Materials Project"}, "values": {"sites": {"Ru": {"isomer_shift_mm_per_s": -0.28, "quadrupole_coupling_mm_per_s": 0.49, "Vzz_1e21_V_per_m2": 6.31, "asymmetry": 0, "Vzz_axis": "along c"}}}, "ground_state": {"method": "r²SCAN", "program": "our DFT code", "energy_above_hull_meV_per_atom": 0, "magnetic_order_without_4f_moments": "none"}, "notes_on_the_results": {"notes": ["By Löwdin's projections, Ru's d orbitals hold 7.58 electrons, and dxy + dx²−y² − (dxz + dyz)/2 − dz² is −0.17, with z along the axis of Vzz. These counts move charge from anions to cations, so they compare only between sites with like neighbours, and to about 0.03 electron. A positive imbalance makes Vzz more positive, but uneven p orbitals, which aren't counted, often outweigh it."]}, "run_times": {"this_property": ["Our DFT code, r²SCAN single point with electric field gradients, 2 runs (5 atoms): 11 s (2,304 k-points) and 22 s (4,800 k-points) on 4 vCPUs (AMD EPYC).", "Our DFT code, r²SCAN single point (5 atoms, 1,152 k-points): 10 s on 4 vCPUs (AMD EPYC).", "Together these used 2.9 vCPU-minutes."]}}